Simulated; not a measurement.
{"formula": "Sc2RuC2", "space_group": "P4/mbm", "property": "optical response and colour of a metal", "method": {"name": "r²SCAN", "program": "dft", "known_error": "In our tests on 21 metals, its reflectance near 633 nm missed the measured one by 4 percentage points in the median, but by 19 to 28 in copper, TiN and AuAl₂, and in an earlier test by 38 in VN."}, "notes": ["The spectrum is that of independent particles, without local fields or spin–orbit coupling. The free electrons' damping isn't calculated, but taken as 0.1 eV. The transitions between bands are smeared by 0.1 eV, and their lifetimes, which would smooth peaks and dips, are left out.", "A reflectance is a flat surface's at normal incidence, and the colour is that of its mirror reflection in daylight. They and ε are means over polarisations. The film is free-standing and has that mean ε, and the sunlight is AM1.5G. The sphere is far smaller than the wavelength, and a value for a range is a mean over photon energy. The dip is the lowest clear local minimum from 390 to 750 nm, and its place is only rough.", "The lowest plasmon is taken as the first energy at which ε₁ rises through zero with an ε₂ under 2, or under 5 if that zero is sharp. The strongest peak of energy loss can lie far higher. Over 8 eV ε₁ often grazes zero, so the plasmon can be many eV wide, and another zero could have counted. Its energy hasn't been tested against measurement."], "values": {"unscreened_plasma_energy_of_free_electrons_eV": 3.9, "least_unscreened_plasma_energy_over_polarisations_eV": 2.57, "polarisation_of_plasmon_and_onset": "along c", "lowest_plasmon_eV": 13.75, "interband_onset_eV": null, "reflectance_percent": {"450 nm": 46, "550 nm": 49, "633 nm": 52, "650 nm": 52}, "permittivity_at_633_nm": {"ε1": 11, "ε2": 13}, "dip_in_reflectance": {"wavelength_nm": 430, "reflectance_percent": 45}, "interband_ε2": {"0.5 eV": 35, "0.75 eV": 38, "1 eV": 18, "1.25 eV": 12, "1.5 eV": 10, "2 eV": 13, "3 eV": 20, "5 eV": 9.5}, "colour_CIELAB": {"L*": 76, "a*": 1, "b*": 3, "C*": 3}, "sunlight_absorbed_by_an_opaque_piece_percent": 49, "daylight_through_a_10_nm_film_percent": 29, "width_of_hyperbolic_range_eV": 0.12, "absorption_of_a_small_sphere_in_water_um2_per_um3": {"400 to 700 nm": 13, "700 to 1350 nm": 3.9}, "mean_interband_ε2_from_800_to_2500_nm": 22}, "structure": {"cell": {"a": 5.779, "c": 3.415}, "sites": [["Sc", "4g", 0.1814, 0.6814, 0], ["Ru", "2b", 0, 0, 0.5], ["C", "4h", 0.4015, 0.9015, 0.5]], "relaxed_in": "r²SCAN", "starting_structure": "a calculated one from the Alexandria database"}, "ground_state": {"method": "r²SCAN", "program": "dft", "energy_above_hull_meV_per_atom": 72, "magnetic_order": "none"}, "notes_on_the_results": {"notes": ["The free electrons' plasma energy is 3.90 eV (2.6 across c and 5.7 along c). The plasmon is given for light polarised along c, where the crystal conducts best. That polarisation's ε₁ first rises through zero at 2.89 eV, but with an ε₂ of 6.7 that is too damped to count as a plasmon. The lowest zero that is sharp, or has little loss, is the plasmon at 13.75 eV.", "Up to 8 eV, the mean ε₂ of the transitions between bands has local peaks of 37 at 0.6 eV and 23 at 3.2 eV. For light polarised along c, the ε₂ of the transitions between bands is already over 1 at 0.3 eV, the lowest energy that is looked at, so no onset is given. A clear window, in which it stays under 1 just above the plasmon, is looked for only where the plasmon lies under 5 eV.", "At 633 nm, by axis, ε is 21 + 13i across c and −8.3 + 11i along c. Depending on the polarisation, it reflects 46% across c and 63% along c, a contrast of 17 points.", "The absorption of a small sphere of it in water has no strong, clear peak between 0.5 and 5 eV, but rises to 44 μm² per μm³ by 5 eV. The sphere's plasmon needs ε₁ near −3.5 and a small ε₂.", "From 1.12 eV to 1.24 eV the crystal is hyperbolic: ε₁ is negative for one polarisation and positive for another, and in both larger in size than ε₂. The loss matters least at 1.16 eV, where ε is 10 + 8.8i across c and −28 + 25i along c. Its lower end is set by the positive ε₁, and just beyond it ε is 9.2 + 9.5i across c. Its upper end is set by the negative ε₁, and just beyond it ε is −23 + 23i along c."]}, "run_times": {"this_property": ["r²SCAN single point with independent-particle optics (10 atoms, 504 k-points, 252-point k-mesh for the optics, 116 bands, k·p interpolation between the k-points): 72 s on 4 vCPUs (AMD EPYC)."]}}